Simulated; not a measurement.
{"formula": "Ti2WAl", "space_group": "P4/mmm", "property": "electric field gradients and quadrupole couplings", "method": {"name": "r²SCAN", "program": "dft", "known_error": "In our tests on 74 crystals, 83 quadrupole couplings of various elements lay typically 10% from the measured ones, and within 25% four times in five, though small ones can be far off."}, "notes": ["The gradients are for atoms at rest. Vzz is the tensor's principal value of largest size. A coupling is the size of eQVzz/h, for the isotope's tabulated quadrupole moment Q (Stone, IAEA, INDC(NDS)-0833, 2021).", "Spin–orbit coupling is left out, which can move the gradients at and beside W. In our tests it moved some heavy elements' by next to nothing, and Bi's in Bi₂Se₃ by over half.", "We haven't compared a gradient at W with measurement, so the known error doesn't cover it."], "caution": "Some of these results are doubtful; see the notes after them.", "structure": {"cell": {"a": 3.25, "c": 6.099}, "sites": [["Ti", "2g", 0, 0, 0.2369], ["W", "1c", 0.5, 0.5, 0], ["Al", "1d", 0.5, 0.5, 0.5]], "relaxed_in": "r²SCAN", "starting_structure": "a calculated one from the Open Quantum Materials Database"}, "values": {"sites": {"Ti": {"Vzz_1e21_V_per_m2": 0.41, "asymmetry": 0.0, "isotope": "49Ti", "quadrupole_coupling_size_MHz": 2.43, "highest_NQR_line_MHz": 0.521}, "W": {"Vzz_1e21_V_per_m2": 17.1, "asymmetry": 0.0}, "Al": {"Vzz_1e21_V_per_m2": -1.25, "asymmetry": 0.0, "Vzz_axis": "along c (towards a neighbouring W)", "isotope": "27Al", "quadrupole_coupling_size_MHz": 4.44, "highest_NQR_line_MHz": 1.33}}}, "ground_state": {"method": "r²SCAN", "program": "dft", "energy_above_hull_meV_per_atom": 0, "magnetic_order": "none"}, "notes_on_the_results": {"notes": ["By Löwdin's projections, Al's p orbital along the axis of Vzz holds 0.96 electrons, and the two across it 0.86 each on average. These counts move charge from anions to cations, so they compare only between sites with like neighbours, and to about 0.03 electron. In our tests an imbalance of under 0.2 electron followed the gradient poorly.", "At Ti and W, a coarser mesh of k-points may change the gradient by up to a quarter, or by 0.04 × 10²¹ V/m² where it is small."]}, "run_times": {"this_property": ["r²SCAN single point with electric field gradients (4 atoms, 14,976 k-points): 12 s on 16 vCPUs (AMD EPYC).", "r²SCAN single point with electric field gradients (4 atoms, 5,832 k-points): 13 s on 4 vCPUs (AMD EPYC).", "r²SCAN single point (4 atoms, 3,150 k-points): 16 s on 4 vCPUs (AMD EPYC).", "Together these used 5.1 vCPU-minutes."]}}